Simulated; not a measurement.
{"formula": "Y10Sn3Sb3", "space_group": "P-62m", "property": "surface energy and work function", "of": {"face": "(0 0 0 1)", "terminations": ["half a plane of Y, with Y3Sb3 at 1.62 Å beneath it as cut", "half a plane of Y, with Y3Sn3 at 1.62 Å beneath it as cut"]}, "method": {"name": "r²SCAN on a slab", "program": "dft", "known_error": "In our r²SCAN tests, work functions were 0.2 eV too low on average and up to 0.7 (37 faces of 16 crystals), and five elements' mean surface energies within 21% of measurement; compounds' are untested."}, "notes": ["The surface stress is rough: in our test on one face of a metal, it went from 0.8 to 1.9 N/m with the mesh and the thickness.", "The cut leaves half of one plane on each side, and a face that ends in a whole plane can have very different values.", "The slab's two sides differ, so its energy and stress are their means, and any pair of numbers is in the order of the terminations.", "The slab is bare and stoichiometric. A learned potential (PET-OMat) chose its cut and starting positions, from which r²SCAN relaxed it, with its middle held. A reconstruction may have been missed, and no other thickness was tried.", "The values leave out spin–orbit coupling."], "caution": "The crystal's structure or ground state is in some doubt; see the notes after the results.", "structure": {"cell": {"a": 8.96, "c": 6.474}, "sites": [["Y", "3f", 0.2431, 0, 0], ["Y", "3g", 0.7559, 0, 0.5], ["Y", "4h", "1/3", "2/3", 0.2505], ["Sn", "3f", 0.6088, 0, 0], ["Sb", "3g", 0.3898, 0, 0.5]], "relaxed_in": "r²SCAN", "starting_structure": "a calculated one from the Alexandria database", "slab": {"atoms": 64, "thickness_A": 12.9, "surface_cell": {"a": 8.96, "b": 15.52, "gamma": 90.0}}}, "values": {"mean_surface_energy_J_per_m2": 1.06, "work_function_eV": [2.82, 2.69], "mean_tensile_surface_stress_averaged_over_directions_N_per_m": 0.6, "outer_atoms_move_out_from_slab_middle_A": [{"Y": -0.02}, {"Y": -0.04}]}, "ground_state": {"method": "r²SCAN", "program": "dft", "energy_above_hull_meV_per_atom": 0, "magnetic_order": "none", "kind_of_order_is_decided_in_this_method": false}, "notes_on_the_results": {"notes": ["The cut breaks 20.1 Y–Y (3.23 to 3.90 Å), 8.6 Y–Sb (3.21 to 3.49 Å) and 8.6 Y–Sn (3.21 to 3.50 Å) bonds per nm², for the two new faces together.", "Another cut of this face gives 0.97 J/m², as the mean of its two sides.", "The remaining notes are on the crystal's structure and ground state.", "The magnetic order is undecided, since the lowest states are too close to rank with confidence."]}, "run_times": {"this_property": ["The learned potential PET-OMat, first guess at the structure, which DFT may not use (16 atoms): 7 s on 4 vCPUs (Intel Xeon).", "The learned potential PET-OMat, screening and relaxations of candidate slabs, 3 runs (at most 112 atoms): from 67 s (1 face) to 1.9 min (12 faces) on 16 vCPUs, summing to 4.6 min.", "r²SCAN relaxation in a fixed cell (32 atoms, 25 k-points, cell with vacuum, 5 steps): 5 s on one H100 GPU.", "r²SCAN relaxation in a fixed cell, 5 runs (cell with vacuum): from 57 s (32 atoms, 30 k-points, 4 steps) to 8.1 min (96 atoms, 10 k-points, 5 steps) on 16 vCPUs, summing to 22 min.", "r²SCAN single point, 4 runs: from 93 s (16 atoms, 539 k-points) to 9.1 min (32 atoms, 308 k-points) on 4 vCPUs, summing to 17 min.", "r²SCAN single point, 7 runs: from 2.1 min (32 atoms, 63 k-points, cell with vacuum) to 8.3 min (96 atoms, 21 k-points, cell with vacuum) on 16 vCPUs, summing to 29 min.", "Together these used 16 vCPU-hours and 5 s of an H100.", "These runs were for 6 cuts of its faces together."]}}